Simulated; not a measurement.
{"material": "amorphous Zr₀.₆Ca₀.₄O₁.₆ on GaN", "family": "amorphous insulators on GaN and silicon carbide", "design": {"channel": "GaN", "host": "Zr", "guest": "Ca", "share": 0.4, "nitrogen": 0}, "what": "one periodic stack of amorphous Zr₀.₆Ca₀.₄O₁.₆ and GaN(0001), with two interfaces", "formula": "Ca17Ga120Zr25H18N120O76", "method": "Quenched from the melt with the learned potential PET-MAD, and partly relaxed in r²SCAN with the channel's inner planes held. The barriers use this stack's line-up, HSE06 edges for the channel, and dielectric-dependent PBE0 edges for the vibrating glass. The channel is two mirrored halves, whose backs are capped with hydrogen and face each other across a gap.", "check_against_measurements": {"summary": "Barriers for holes were compared with 18 photoemission values from three groups, mostly of simple oxides on GaN. A change of insulator within one group's values was 0.63 eV off, against 1.03 eV for predicting no change, but among the metal oxides alone it was hardly better than predicting no change. Barriers for electrons failed the same check (1.6 eV off, no better than no change), and oxynitrides, the interface's own dipole and the other properties are unchecked.", "properties": {"barrier for holes": {"bar": "missed, with an error in a change of 0.63 eV, where 0.5 was allowed and predicting no change gives 1.03", "least_change_taken_as_resolved": "0.65 eV"}}, "failed": {"barrier for electrons": "an error in a change of 1.63 eV, against a bar of 0.50 and 1.60 for predicting no change"}}, "known_limit": "Against 12 measured cases on GaN and SiC, ten of this method's conduction edges were within about 0.8 eV, as often high as low. MgO's was about 3 eV too low, and that of an oxide of Al and Ti 1.5 eV too high. So a change in the barrier for electrons between insulators was no better than predicting none.", "caveats": ["By our own rule, a cell is partly crystallised if its cations' strongest Bragg peak is over half a perfect crystal's. Glassy ones have 0.15 to 0.4 of it, and some lie between.", "The hybrid's gaps of these glasses can miss those of real films by about 2 eV either way. Silica's is 9.9 eV against a measured 8.9 (Afanas'ev and Stesmans, 2000), and MgO's barriers on GaN are 2.3 eV for holes and 0.1 for electrons, against a measured 1.2 and 2.8 (Supardan and colleagues, 2019)."], "against_photoemission": "This very pair wasn't compared. In the check's ZrO₂ on GaN, the insulator's conduction edge over the channel's valence edge is 0.32 eV below one group's measured value, and the barrier for holes is 0.75 eV above one group's measured value. This design may miss by another amount.", "quench_ps": 13.8, "partly_crystallised": false, "strongest_bragg_peak_of_the_cations": 0.301, "barriers_ev": {"electrons": 1.629, "holes": 1.011}, "r2scan_gap_at_one_k_point_ev": 2.055, "largest_force_left_ev_angstrom": 0.095, "structure_from_learned_potential": {"lattice_angstrom": [[9.567, 5.524, 0.0], [-9.567, 5.524, 0.0], [0.0, 0.0, 47.098]], "sites_fractional": [["Ga", 0.0023, 0.5005, 0.5923], ["Ga", 0.1742, 0.8361, 0.597], ["Ga", 0.0018, 0.9925, 0.5995], ["Ga", 0.1601, 0.3254, 0.597], ["Ga", 0.3303, 0.6597, 0.597], ["Ga", 0.3319, 0.168, 0.595], ["Ga", 0.5034, 0.5002, 0.6004], ["Ga", 0.6652, 0.8443, 0.598], ["Ga", 0.4943, 0.9968, 0.5938], ["Ga", 0.6657, 0.3291, 0.5958], ["Ga", 0.8373, 0.6667, 0.5965], ["Ga", 0.84, 0.1686, 0.5862], ["N", 0.1691, 0.6684, 0.5818], ["N", 0.3325, 0.0024, 0.5808], ["N", 0.1609, 0.16, 0.5825], ["N", 0.3334, 0.4921, 0.5838], ["N", 0.4963, 0.8299, 0.582], ["N", 0.5028, 0.3356, 0.583], ["N", 0.6692, 0.673, 0.5853], ["N", 0.8386, 0.9991, 0.5826], ["N", 0.6681, 0.1634, 0.5812], ["N", 0.831, 0.4984, 0.5819], ["N", 0.0032, 0.8307, 0.5829], ["N", 0.0034, 0.3359, 0.5792], ["Ga", 0.1684, 0.6685, 0.5406], ["Ga", 0.3322, 0.0001, 0.5401], ["Ga", 0.1652, 0.1652, 0.5413], ["Ga", 0.334, 0.4987, 0.5419], ["Ga", 0.4994, 0.8321, 0.5408], ["Ga", 0.4999, 0.3344, 0.5413], ["Ga", 0.6663, 0.6668, 0.5423], ["Ga", 0.8343, 0.9965, 0.5402], ["Ga", 0.6648, 0.1665, 0.5394], ["Ga", 0.8326, 0.5003, 0.5405], ["Ga", 0.0009, 0.8333, 0.5414], ["Ga", 0.003, 0.3356, 0.5385], ["N", 0.0, 0.5, 0.527], ["N", 0.1667, 0.8333, 0.527], ["N", 0.0, 0.0, 0.527], ["N", 0.1667, 0.3333, 0.527], ["N", 0.3333, 0.6667, 0.527], ["N", 0.3333, 0.1667, 0.527], ["N", 0.5, 0.5, 0.527], ["N", 0.6667, 0.8333, 0.527], ["N", 0.5, 0.0, 0.527], ["N", 0.6667, 0.3333, 0.527], ["N", 0.8333, 0.6667, 0.527], ["N", 0.8333, 0.1667, 0.527], ["Ga", 0.0, 0.5, 0.4854], ["Ga", 0.1667, 0.8333, 0.4854], ["Ga", 0.0, 0.0, 0.4854], ["Ga", 0.1667, 0.3333, 0.4854], ["Ga", 0.3333, 0.6667, 0.4854], ["Ga", 0.3333, 0.1667, 0.4854], ["Ga", 0.5, 0.5, 0.4854], ["Ga", 0.6667, 0.8333, 0.4854], ["Ga", 0.5, 0.0, 0.4854], ["Ga", 0.6667, 0.3333, 0.4854], ["Ga", 0.8333, 0.6667, 0.4854], ["Ga", 0.8333, 0.1667, 0.4854], ["N", 0.1667, 0.6667, 0.4718], ["N", 0.3333, 1.0, 0.4718], ["N", 0.1667, 0.1667, 0.4718], ["N", 0.3333, 0.5, 0.4718], ["N", 0.5, 0.8333, 0.4718], ["N", 0.5, 0.3333, 0.4718], ["N", 0.6667, 0.6667, 0.4718], ["N", 0.8333, 1.0, 0.4718], ["N", 0.6667, 0.1667, 0.4718], ["N", 0.8333, 0.5, 0.4718], ["N", 0.0, 0.8333, 0.4718], ["N", 1.0, 0.3333, 0.4718], ["Ga", 0.1667, 0.6667, 0.4303], ["Ga", 0.3333, 1.0, 0.4303], ["Ga", 0.1667, 0.1667, 0.4303], ["Ga", 0.3333, 0.5, 0.4303], ["Ga", 0.5, 0.8333, 0.4303], ["Ga", 0.5, 0.3333, 0.4303], ["Ga", 0.6667, 0.6667, 0.4303], ["Ga", 0.8333, 1.0, 0.4303], ["Ga", 0.6667, 0.1667, 0.4303], ["Ga", 0.8333, 0.5, 0.4303], ["Ga", 0.0, 0.8333, 0.4303], ["Ga", 1.0, 0.3333, 0.4303], ["N", 0.0, 0.5, 0.4167], ["N", 0.1667, 0.8333, 0.4167], ["N", 0.0, 0.0, 0.4167], ["N", 0.1667, 0.3333, 0.4167], ["N", 0.3333, 0.6667, 0.4167], ["N", 0.3333, 0.1667, 0.4167], ["N", 0.5, 0.5, 0.4167], ["N", 0.6667, 0.8333, 0.4167], ["N", 0.5, 0.0, 0.4167], ["N", 0.6667, 0.3333, 0.4167], ["N", 0.8333, 0.6667, 0.4167], ["N", 0.8333, 0.1667, 0.4167], ["Ga", 0.0, 0.5, 0.3752], ["Ga", 0.1667, 0.8333, 0.3752], ["Ga", 0.0, 0.0, 0.3752], ["Ga", 0.1667, 0.3333, 0.3752], ["Ga", 0.3333, 0.6667, 0.3752], ["Ga", 0.3333, 0.1667, 0.3752], ["Ga", 0.5, 0.5, 0.3752], ["Ga", 0.6667, 0.8333, 0.3752], ["Ga", 0.5, 0.0, 0.3752], ["Ga", 0.6667, 0.3333, 0.3752], ["Ga", 0.8333, 0.6667, 0.3752], ["Ga", 0.8333, 0.1667, 0.3752], ["N", 0.1667, 0.6667, 0.3616], ["N", 0.3333, 1.0, 0.3616], ["N", 0.1667, 0.1667, 0.3616], ["N", 0.3333, 0.5, 0.3616], ["N", 0.5, 0.8333, 0.3616], ["N", 0.5, 0.3333, 0.3616], ["N", 0.6667, 0.6667, 0.3616], ["N", 0.8333, 1.0, 0.3616], ["N", 0.6667, 0.1667, 0.3616], ["N", 0.8333, 0.5, 0.3616], ["N", 0.0, 0.8333, 0.3616], ["N", 1.0, 0.3333, 0.3616], ["H", 0.3333, 1.0, 0.3399], ["H", 0.1667, 0.1667, 0.3399], ["H", 0.3333, 0.5, 0.3399], ["H", 0.5, 0.8333, 0.3399], ["H", 0.6667, 0.6667, 0.3399], ["H", 0.6667, 0.1667, 0.3399], ["H", 0.8333, 0.5, 0.3399], ["H", 0.0, 0.8333, 0.3399], ["H", 1.0, 0.3333, 0.3399], ["Ga", 0.9992, 0.5013, 0.0079], ["Ga", 0.1689, 0.843, 0.9988], ["Ga", 0.0007, 0.0043, 0.9997], ["Ga", 0.1694, 0.3344, 0.0006], ["Ga", 0.3289, 0.6626, 0.9975], ["Ga", 0.338, 0.1731, 0.0013], ["Ga", 0.4974, 0.504, 0.0003], ["Ga", 0.6703, 0.8345, 0.9995], ["Ga", 0.5002, 0.0021, 0.9994], ["Ga", 0.6691, 0.3319, 0.0004], ["Ga", 0.8295, 0.6683, 0.9993], ["Ga", 0.8302, 0.1634, 0.0017], ["N", 0.1666, 0.6716, 0.0125], ["N", 0.3358, 0.003, 0.0141], ["N", 0.1675, 0.1682, 0.014], ["N", 0.3303, 0.5014, 0.0142], ["N", 0.4972, 0.8314, 0.0116], ["N", 0.5065, 0.3405, 0.0138], ["N", 0.6649, 0.6671, 0.0142], ["N", 0.8342, 0.0009, 0.0147], ["N", 0.6658, 0.1656, 0.0145], ["N", 0.833, 0.503, 0.014], ["N", 0.9989, 0.8351, 0.0127], ["N", 0.9997, 0.3333, 0.0138], ["Ga", 0.1696, 0.6699, 0.0553], ["Ga", 0.3341, 0.0005, 0.0551], ["Ga", 0.1666, 0.1663, 0.0552], ["Ga", 0.3334, 0.5006, 0.0552], ["Ga", 0.5, 0.8331, 0.054], ["Ga", 0.5009, 0.3347, 0.0551], ["Ga", 0.6663, 0.6668, 0.0551], ["Ga", 0.8333, 0.9992, 0.0555], ["Ga", 0.6659, 0.166, 0.0555], ["Ga", 0.8312, 0.5006, 0.056], ["Ga", 0.9999, 0.8337, 0.0545], ["Ga", 0.0002, 0.3315, 0.0561], ["N", 0.0, 0.5, 0.0687], ["N", 0.1667, 0.8333, 0.0687], ["N", 0.0, 0.0, 0.0687], ["N", 0.1667, 0.3333, 0.0687], ["N", 0.3333, 0.6667, 0.0687], ["N", 0.3333, 0.1667, 0.0687], ["N", 0.5, 0.5, 0.0687], ["N", 0.6667, 0.8333, 0.0687], ["N", 0.5, 0.0, 0.0687], ["N", 0.6667, 0.3333, 0.0687], ["N", 0.8333, 0.6667, 0.0687], ["N", 0.8333, 0.1667, 0.0687], ["Ga", 0.0, 0.5, 0.1103], ["Ga", 0.1667, 0.8333, 0.1103], ["Ga", 0.0, 0.0, 0.1103], ["Ga", 0.1667, 0.3333, 0.1103], ["Ga", 0.3333, 0.6667, 0.1103], ["Ga", 0.3333, 0.1667, 0.1103], ["Ga", 0.5, 0.5, 0.1103], ["Ga", 0.6667, 0.8333, 0.1103], ["Ga", 0.5, 0.0, 0.1103], ["Ga", 0.6667, 0.3333, 0.1103], ["Ga", 0.8333, 0.6667, 0.1103], ["Ga", 0.8333, 0.1667, 0.1103], ["N", 0.1667, 0.6667, 0.1239], ["N", 0.3333, 1.0, 0.1239], ["N", 0.1667, 0.1667, 0.1239], ["N", 0.3333, 0.5, 0.1239], ["N", 0.5, 0.8333, 0.1239], ["N", 0.5, 0.3333, 0.1239], ["N", 0.6667, 0.6667, 0.1239], ["N", 0.8333, 1.0, 0.1239], ["N", 0.6667, 0.1667, 0.1239], ["N", 0.8333, 0.5, 0.1239], ["N", 0.0, 0.8333, 0.1239], ["N", 1.0, 0.3333, 0.1239], ["Ga", 0.1667, 0.6667, 0.1654], ["Ga", 0.3333, 1.0, 0.1654], ["Ga", 0.1667, 0.1667, 0.1654], ["Ga", 0.3333, 0.5, 0.1654], ["Ga", 0.5, 0.8333, 0.1654], ["Ga", 0.5, 0.3333, 0.1654], ["Ga", 0.6667, 0.6667, 0.1654], ["Ga", 0.8333, 1.0, 0.1654], ["Ga", 0.6667, 0.1667, 0.1654], ["Ga", 0.8333, 0.5, 0.1654], ["Ga", 0.0, 0.8333, 0.1654], ["Ga", 1.0, 0.3333, 0.1654], ["N", 0.0, 0.5, 0.179], ["N", 0.1667, 0.8333, 0.179], ["N", 0.0, 0.0, 0.179], ["N", 0.1667, 0.3333, 0.179], ["N", 0.3333, 0.6667, 0.179], ["N", 0.3333, 0.1667, 0.179], ["N", 0.5, 0.5, 0.179], ["N", 0.6667, 0.8333, 0.179], ["N", 0.5, 0.0, 0.179], ["N", 0.6667, 0.3333, 0.179], ["N", 0.8333, 0.6667, 0.179], ["N", 0.8333, 0.1667, 0.179], ["Ga", 0.0, 0.5, 0.2206], ["Ga", 0.1667, 0.8333, 0.2206], ["Ga", 0.0, 0.0, 0.2206], ["Ga", 0.1667, 0.3333, 0.2206], ["Ga", 0.3333, 0.6667, 0.2206], ["Ga", 0.3333, 0.1667, 0.2206], ["Ga", 0.5, 0.5, 0.2206], ["Ga", 0.6667, 0.8333, 0.2206], ["Ga", 0.5, 0.0, 0.2206], ["Ga", 0.6667, 0.3333, 0.2206], ["Ga", 0.8333, 0.6667, 0.2206], ["Ga", 0.8333, 0.1667, 0.2206], ["N", 0.1667, 0.6667, 0.2342], ["N", 0.3333, 1.0, 0.2342], ["N", 0.1667, 0.1667, 0.2342], ["N", 0.3333, 0.5, 0.2342], ["N", 0.5, 0.8333, 0.2342], ["N", 0.5, 0.3333, 0.2342], ["N", 0.6667, 0.6667, 0.2342], ["N", 0.8333, 1.0, 0.2342], ["N", 0.6667, 0.1667, 0.2342], ["N", 0.8333, 0.5, 0.2342], ["N", 0.0, 0.8333, 0.2342], ["N", 1.0, 0.3333, 0.2342], ["H", 0.3333, 1.0, 0.2558], ["H", 0.1667, 0.1667, 0.2558], ["H", 0.3333, 0.5, 0.2558], ["H", 0.5, 0.8333, 0.2558], ["H", 0.6667, 0.6667, 0.2558], ["H", 0.6667, 0.1667, 0.2558], ["H", 0.8333, 0.5, 0.2558], ["H", 0.0, 0.8333, 0.2558], ["H", 1.0, 0.3333, 0.2558], ["O", 0.1766, 0.7696, 0.7989], ["O", 0.2593, 0.1093, 0.9039], ["O", 0.3332, 0.2518, 0.8481], ["Zr", 0.2054, 0.7272, 0.7571], ["Ca", 0.1119, 0.0712, 0.8642], ["Zr", 0.4477, 0.9205, 0.8751], ["O", 0.3402, 0.6539, 0.7842], ["O", 0.0619, 0.523, 0.7771], ["Zr", 0.5387, 0.0562, 0.7678], ["O", 0.8593, 0.6569, 0.6368], ["O", 0.3486, 0.5707, 0.8371], ["O", 0.1174, 0.995, 0.8168], ["Ca", 0.5264, 0.689, 0.7307], ["Ca", 0.2453, 0.0374, 0.7318], ["O", 0.6244, 0.6904, 0.8205], ["O", 0.6325, 0.0105, 0.9033], ["O", 0.4677, 0.2607, 0.6839], ["Zr", 0.5074, 0.769, 0.8161], ["O", 0.0229, 0.0092, 0.743], ["O", 0.9923, 0.0188, 0.9604], ["O", 0.923, 0.1765, 0.8569], ["O", 0.4557, 0.4325, 0.9054], ["O", 0.3697, 0.4215, 0.7627], ["O", 0.539, 0.5142, 0.6393], ["Zr", 0.4368, 0.264, 0.8833], ["O", 0.8055, 0.6879, 0.769], ["O", 0.3389, 0.7984, 0.8399], ["Ca", 0.1411, 0.703, 0.9283], ["Ca", 0.706, 0.1247, 0.6516], ["Ca", 0.3726, 0.4045, 0.8122], ["O", 0.3189, 0.6428, 0.6349], ["O", 0.4443, 0.0928, 0.8028], ["O", 0.713, 0.1269, 0.7444], ["Zr", 0.0067, 0.3847, 0.8824], ["O", 0.3037, 0.6398, 0.9585], ["O", 0.1619, 0.3326, 0.9612], ["Zr", 0.7791, 0.9552, 0.8788], ["Zr", 0.8705, 0.0769, 0.7506], ["Ca", 0.1607, 0.4753, 0.6599], ["O", 0.0945, 0.2839, 0.6331], ["O", 0.7032, 0.3318, 0.9621], ["O", 0.6946, 0.8402, 0.9613], ["Zr", 0.591, 0.2653, 0.8271], ["Zr", 0.9371, 0.2503, 0.8169], ["Ca", 0.1432, 0.1584, 0.6608], ["O", 0.0115, 0.6246, 0.6802], ["O", 0.6253, 0.3746, 0.8625], ["O", 0.2631, 0.3681, 0.6846], ["O", 0.8123, 0.6626, 0.9606], ["O", 0.0215, 0.5692, 0.8896], ["O", 0.3221, 0.1741, 0.6337], ["O", 0.1895, 0.8727, 0.9603], ["O", 0.8869, 0.0817, 0.7927], ["Zr", 0.4611, 0.4509, 0.6796], ["Zr", 0.8541, 0.4751, 0.6541], ["O", 0.5158, 0.0208, 0.9596], ["O", 0.8809, 0.7851, 0.692], ["Zr", 0.3289, 0.4864, 0.9321], ["O", 0.5907, 0.8655, 0.8566], ["O", 0.1419, 0.364, 0.8017], ["O", 0.7534, 0.425, 0.7453], ["O", 0.4625, 0.0907, 0.8581], ["Zr", 0.194, 0.592, 0.8174], ["Zr", 0.3311, 0.0445, 0.936], ["O", 0.687, 0.312, 0.6341], ["Ca", 0.6322, 0.2325, 0.71], ["Zr", 0.6795, 0.1747, 0.9349], ["Zr", 0.5681, 0.4078, 0.7542], ["Ca", 0.7203, 0.7467, 0.6573], ["O", 0.3904, 0.6429, 0.9056], ["O", 0.5816, 0.9319, 0.79], ["O", 0.1993, 0.8577, 0.6361], ["O", 0.5171, 0.6694, 0.6847], ["O", 0.021, 0.2797, 0.7403], ["Zr", 0.8932, 0.8049, 0.7347], ["Zr", 0.9962, 0.1925, 0.9373], ["Zr", 0.2567, 0.9451, 0.823], ["O", 0.2215, 0.5869, 0.7305], ["O", 0.4765, 0.5093, 0.9615], ["O", 0.4903, 0.0148, 0.6319], ["Ca", 0.957, 0.4774, 0.7213], ["O", 0.6718, 0.8978, 0.6358], ["O", 0.0276, 0.4446, 0.8405], ["O", 0.7477, 0.8767, 0.7369], ["O", 0.767, 0.2764, 0.8121], ["O", 0.0668, 0.7647, 0.739], ["O", 0.8888, 0.8778, 0.8597], ["O", 0.9942, 0.4731, 0.6308], ["O", 0.1402, 0.3567, 0.9068], ["Ca", 0.5141, 0.8228, 0.9361], ["O", 0.3424, 0.882, 0.9113], ["O", 0.36, 0.1889, 0.9634], ["O", 0.5666, 0.5099, 0.719], ["O", 0.5249, 0.0368, 0.6842], ["O", 0.988, 0.9481, 0.6385], ["Ca", 0.6221, 0.4561, 0.9394], ["O", 0.833, 0.1623, 0.9624], ["Zr", 0.0399, 0.8127, 0.6635], ["Ca", 0.8586, 0.5325, 0.7896], ["Ca", 0.8657, 0.8242, 0.8106], ["O", 0.8712, 0.2709, 0.913], ["O", 0.8324, 0.3344, 0.6844], ["Ca", 0.4634, 0.8174, 0.6601], ["Zr", 0.3875, 0.0768, 0.6608], ["O", 0.9361, 0.0381, 0.9087], ["O", 0.584, 0.3972, 0.7989], ["O", 0.7003, 0.7861, 0.905], ["O", 0.9568, 0.7671, 0.9113], ["O", 0.1629, 0.8774, 0.8629], ["O", 0.3688, 0.9168, 0.7474], ["Ca", 0.5244, 0.6189, 0.8725], ["Zr", 0.1913, 0.4308, 0.7587], ["O", 0.4759, 0.2021, 0.7472], ["Zr", 0.8526, 0.8359, 0.9362], ["Zr", 0.9734, 0.7228, 0.8694], ["O", 0.2002, 0.9882, 0.6849], ["O", 0.5317, 0.2071, 0.9169], ["O", 0.8973, 0.6505, 0.832]]}, "structure_after_r2scan": {"lattice_angstrom": [[9.567, 5.524, 0.0], [-9.567, 5.524, 0.0], [0.0, 0.0, 47.098]], "sites_fractional": [["Ga", 0.0009, 0.5004, 0.5928], ["Ga", 0.1719, 0.8347, 0.5969], ["Ga", 0.0004, 0.9918, 0.5994], ["Ga", 0.1593, 0.3253, 0.5967], ["Ga", 0.329, 0.6595, 0.5967], ["Ga", 0.3309, 0.1675, 0.5951], ["Ga", 0.5031, 0.5007, 0.6001], ["Ga", 0.6643, 0.8446, 0.5976], ["Ga", 0.4933, 0.9976, 0.5939], ["Ga", 0.6657, 0.3296, 0.5956], ["Ga", 0.8364, 0.6663, 0.5969], ["Ga", 0.8401, 0.1687, 0.5868], ["N", 0.1677, 0.6677, 0.5817], ["N", 0.3308, 0.0017, 0.5808], ["N", 0.1601, 0.1598, 0.5824], ["N", 0.333, 0.4924, 0.5837], ["N", 0.4952, 0.8304, 0.5821], ["N", 0.502, 0.3354, 0.583], ["N", 0.6689, 0.6733, 0.5851], ["N", 0.8382, 0.9992, 0.5824], ["N", 0.6678, 0.1633, 0.5813], ["N", 0.8307, 0.499, 0.5818], ["N", 0.0018, 0.8302, 0.5828], ["N", 0.0026, 0.3365, 0.5794], ["Ga", 0.168, 0.6683, 0.5407], ["Ga", 0.3319, 1.0, 0.5403], ["Ga", 0.1651, 0.1652, 0.5413], ["Ga", 0.3339, 0.4987, 0.542], ["Ga", 0.4991, 0.8322, 0.5409], ["Ga", 0.4998, 0.3344, 0.5414], ["Ga", 0.6666, 0.667, 0.5424], ["Ga", 0.8344, 0.9968, 0.5403], ["Ga", 0.665, 0.1664, 0.5396], ["Ga", 0.8327, 0.5006, 0.5406], ["Ga", 0.0007, 0.8331, 0.5415], ["Ga", 0.0028, 0.3357, 0.5387], ["N", 0.0, 0.5, 0.527], ["N", 0.1667, 0.8333, 0.527], ["N", 0.0, 0.0, 0.527], ["N", 0.1667, 0.3333, 0.527], ["N", 0.3333, 0.6667, 0.527], ["N", 0.3333, 0.1667, 0.527], ["N", 0.5, 0.5, 0.527], ["N", 0.6667, 0.8333, 0.527], ["N", 0.5, 0.0, 0.527], ["N", 0.6667, 0.3333, 0.527], ["N", 0.8333, 0.6667, 0.527], ["N", 0.8333, 0.1667, 0.527], ["Ga", 0.0, 0.5, 0.4854], ["Ga", 0.1667, 0.8333, 0.4854], ["Ga", 0.0, 0.0, 0.4854], ["Ga", 0.1667, 0.3333, 0.4854], ["Ga", 0.3333, 0.6667, 0.4854], ["Ga", 0.3333, 0.1667, 0.4854], ["Ga", 0.5, 0.5, 0.4854], ["Ga", 0.6667, 0.8333, 0.4854], ["Ga", 0.5, 0.0, 0.4854], ["Ga", 0.6667, 0.3333, 0.4854], ["Ga", 0.8333, 0.6667, 0.4854], ["Ga", 0.8333, 0.1667, 0.4854], ["N", 0.1667, 0.6667, 0.4718], ["N", 0.3333, 1.0, 0.4718], ["N", 0.1667, 0.1667, 0.4718], ["N", 0.3333, 0.5, 0.4718], ["N", 0.5, 0.8333, 0.4718], ["N", 0.5, 0.3333, 0.4718], ["N", 0.6667, 0.6667, 0.4718], ["N", 0.8333, 1.0, 0.4718], ["N", 0.6667, 0.1667, 0.4718], ["N", 0.8333, 0.5, 0.4718], ["N", 0.0, 0.8333, 0.4718], ["N", 1.0, 0.3333, 0.4718], ["Ga", 0.1667, 0.6667, 0.4303], ["Ga", 0.3333, 1.0, 0.4303], ["Ga", 0.1667, 0.1667, 0.4303], ["Ga", 0.3333, 0.5, 0.4303], ["Ga", 0.5, 0.8333, 0.4303], ["Ga", 0.5, 0.3333, 0.4303], ["Ga", 0.6667, 0.6667, 0.4303], ["Ga", 0.8333, 1.0, 0.4303], ["Ga", 0.6667, 0.1667, 0.4303], ["Ga", 0.8333, 0.5, 0.4303], ["Ga", 0.0, 0.8333, 0.4303], ["Ga", 1.0, 0.3333, 0.4303], ["N", 0.0, 0.5, 0.4167], ["N", 0.1667, 0.8333, 0.4167], ["N", 0.0, 0.0, 0.4167], ["N", 0.1667, 0.3333, 0.4167], ["N", 0.3333, 0.6667, 0.4167], ["N", 0.3333, 0.1667, 0.4167], ["N", 0.5, 0.5, 0.4167], ["N", 0.6667, 0.8333, 0.4167], ["N", 0.5, 0.0, 0.4167], ["N", 0.6667, 0.3333, 0.4167], ["N", 0.8333, 0.6667, 0.4167], ["N", 0.8333, 0.1667, 0.4167], ["Ga", 0.0, 0.5, 0.3752], ["Ga", 0.1667, 0.8333, 0.3752], ["Ga", 0.0, 0.0, 0.3752], ["Ga", 0.1667, 0.3333, 0.3752], ["Ga", 0.3333, 0.6667, 0.3752], ["Ga", 0.3333, 0.1667, 0.3752], ["Ga", 0.5, 0.5, 0.3752], ["Ga", 0.6667, 0.8333, 0.3752], ["Ga", 0.5, 0.0, 0.3752], ["Ga", 0.6667, 0.3333, 0.3752], ["Ga", 0.8333, 0.6667, 0.3752], ["Ga", 0.8333, 0.1667, 0.3752], ["N", 0.1667, 0.6667, 0.3616], ["N", 0.3333, 1.0, 0.3616], ["N", 0.1667, 0.1667, 0.3616], ["N", 0.3333, 0.5, 0.3616], ["N", 0.5, 0.8333, 0.3616], ["N", 0.5, 0.3333, 0.3616], ["N", 0.6667, 0.6667, 0.3616], ["N", 0.8333, 1.0, 0.3616], ["N", 0.6667, 0.1667, 0.3616], ["N", 0.8333, 0.5, 0.3616], ["N", 0.0, 0.8333, 0.3616], ["N", 1.0, 0.3333, 0.3616], ["H", 0.3333, 1.0, 0.3399], ["H", 0.1667, 0.1667, 0.3399], ["H", 0.3333, 0.5, 0.3399], ["H", 0.5, 0.8333, 0.3399], ["H", 0.6667, 0.6667, 0.3399], ["H", 0.6667, 0.1667, 0.3399], ["H", 0.8333, 0.5, 0.3399], ["H", 0.0, 0.8333, 0.3399], ["H", 1.0, 0.3333, 0.3399], ["Ga", 0.999, 0.5008, 0.0075], ["Ga", 0.1681, 0.8401, 0.998], ["Ga", 0.9999, 0.0027, 0.9991], ["Ga", 0.1692, 0.3337, 0.0006], ["Ga", 0.3312, 0.6615, 0.9986], ["Ga", 0.3345, 0.1701, 0.0014], ["Ga", 0.4998, 0.5018, 0.9989], ["Ga", 0.6697, 0.8336, 1.0], ["Ga", 0.5, 0.0022, 0.9994], ["Ga", 0.6696, 0.334, 0.999], ["Ga", 0.8323, 0.6714, 0.9991], ["Ga", 0.8298, 0.1628, 0.0015], ["N", 0.1674, 0.6702, 0.0127], ["N", 0.3345, 0.0008, 0.0138], ["N", 0.1651, 0.167, 0.0142], ["N", 0.333, 0.4992, 0.014], ["N", 0.4983, 0.8324, 0.012], ["N", 0.5051, 0.3375, 0.0132], ["N", 0.6651, 0.6659, 0.014], ["N", 0.834, 0.0002, 0.0145], ["N", 0.6662, 0.1674, 0.014], ["N", 0.8332, 0.5038, 0.0136], ["N", 0.0012, 0.8363, 0.0128], ["N", 0.9996, 0.3329, 0.0138], ["Ga", 0.1693, 0.6698, 0.0553], ["Ga", 0.3337, 0.0, 0.0549], ["Ga", 0.166, 0.166, 0.0552], ["Ga", 0.334, 0.5001, 0.055], ["Ga", 0.5002, 0.8336, 0.0542], ["Ga", 0.5009, 0.3345, 0.0546], ["Ga", 0.666, 0.6664, 0.0549], ["Ga", 0.8335, 0.9992, 0.0553], ["Ga", 0.6659, 0.1665, 0.0551], ["Ga", 0.8309, 0.5007, 0.0556], ["Ga", 0.0003, 0.8341, 0.0544], ["Ga", 0.0002, 0.3314, 0.0559], ["N", 0.0, 0.5, 0.0687], ["N", 0.1667, 0.8333, 0.0687], ["N", 0.0, 0.0, 0.0687], ["N", 0.1667, 0.3333, 0.0687], ["N", 0.3333, 0.6667, 0.0687], ["N", 0.3333, 0.1667, 0.0687], ["N", 0.5, 0.5, 0.0687], ["N", 0.6667, 0.8333, 0.0687], ["N", 0.5, 0.0, 0.0687], ["N", 0.6667, 0.3333, 0.0687], ["N", 0.8333, 0.6667, 0.0687], ["N", 0.8333, 0.1667, 0.0687], ["Ga", 0.0, 0.5, 0.1103], ["Ga", 0.1667, 0.8333, 0.1103], ["Ga", 0.0, 0.0, 0.1103], ["Ga", 0.1667, 0.3333, 0.1103], ["Ga", 0.3333, 0.6667, 0.1103], ["Ga", 0.3333, 0.1667, 0.1103], ["Ga", 0.5, 0.5, 0.1103], ["Ga", 0.6667, 0.8333, 0.1103], ["Ga", 0.5, 0.0, 0.1103], ["Ga", 0.6667, 0.3333, 0.1103], ["Ga", 0.8333, 0.6667, 0.1103], ["Ga", 0.8333, 0.1667, 0.1103], ["N", 0.1667, 0.6667, 0.1239], ["N", 0.3333, 1.0, 0.1239], ["N", 0.1667, 0.1667, 0.1239], ["N", 0.3333, 0.5, 0.1239], ["N", 0.5, 0.8333, 0.1239], ["N", 0.5, 0.3333, 0.1239], ["N", 0.6667, 0.6667, 0.1239], ["N", 0.8333, 1.0, 0.1239], ["N", 0.6667, 0.1667, 0.1239], ["N", 0.8333, 0.5, 0.1239], ["N", 0.0, 0.8333, 0.1239], ["N", 1.0, 0.3333, 0.1239], ["Ga", 0.1667, 0.6667, 0.1654], ["Ga", 0.3333, 1.0, 0.1654], ["Ga", 0.1667, 0.1667, 0.1654], ["Ga", 0.3333, 0.5, 0.1654], ["Ga", 0.5, 0.8333, 0.1654], ["Ga", 0.5, 0.3333, 0.1654], ["Ga", 0.6667, 0.6667, 0.1654], ["Ga", 0.8333, 1.0, 0.1654], ["Ga", 0.6667, 0.1667, 0.1654], ["Ga", 0.8333, 0.5, 0.1654], ["Ga", 0.0, 0.8333, 0.1654], ["Ga", 1.0, 0.3333, 0.1654], ["N", 0.0, 0.5, 0.179], ["N", 0.1667, 0.8333, 0.179], ["N", 0.0, 0.0, 0.179], ["N", 0.1667, 0.3333, 0.179], ["N", 0.3333, 0.6667, 0.179], ["N", 0.3333, 0.1667, 0.179], ["N", 0.5, 0.5, 0.179], ["N", 0.6667, 0.8333, 0.179], ["N", 0.5, 0.0, 0.179], ["N", 0.6667, 0.3333, 0.179], ["N", 0.8333, 0.6667, 0.179], ["N", 0.8333, 0.1667, 0.179], ["Ga", 0.0, 0.5, 0.2206], ["Ga", 0.1667, 0.8333, 0.2206], ["Ga", 0.0, 0.0, 0.2206], ["Ga", 0.1667, 0.3333, 0.2206], ["Ga", 0.3333, 0.6667, 0.2206], ["Ga", 0.3333, 0.1667, 0.2206], ["Ga", 0.5, 0.5, 0.2206], ["Ga", 0.6667, 0.8333, 0.2206], ["Ga", 0.5, 0.0, 0.2206], ["Ga", 0.6667, 0.3333, 0.2206], ["Ga", 0.8333, 0.6667, 0.2206], ["Ga", 0.8333, 0.1667, 0.2206], ["N", 0.1667, 0.6667, 0.2342], ["N", 0.3333, 1.0, 0.2342], ["N", 0.1667, 0.1667, 0.2342], ["N", 0.3333, 0.5, 0.2342], ["N", 0.5, 0.8333, 0.2342], ["N", 0.5, 0.3333, 0.2342], ["N", 0.6667, 0.6667, 0.2342], ["N", 0.8333, 1.0, 0.2342], ["N", 0.6667, 0.1667, 0.2342], ["N", 0.8333, 0.5, 0.2342], ["N", 0.0, 0.8333, 0.2342], ["N", 1.0, 0.3333, 0.2342], ["H", 0.3333, 1.0, 0.2558], ["H", 0.1667, 0.1667, 0.2558], ["H", 0.3333, 0.5, 0.2558], ["H", 0.5, 0.8333, 0.2558], ["H", 0.6667, 0.6667, 0.2558], ["H", 0.6667, 0.1667, 0.2558], ["H", 0.8333, 0.5, 0.2558], ["H", 0.0, 0.8333, 0.2558], ["H", 1.0, 0.3333, 0.2558], ["O", 0.1537, 0.7607, 0.8003], ["O", 0.2526, 0.1046, 0.9032], ["O", 0.3832, 0.2837, 0.8445], ["Zr", 0.1925, 0.724, 0.7585], ["Ca", 0.0792, 0.035, 0.8676], ["Zr", 0.4316, 0.9174, 0.8753], ["O", 0.3227, 0.6484, 0.786], ["O", 0.0421, 0.5184, 0.7768], ["Zr", 0.5301, 0.0539, 0.77], ["O", 0.8557, 0.6557, 0.637], ["O", 0.3226, 0.5662, 0.8401], ["O", 0.105, 0.9938, 0.821], ["Ca", 0.5148, 0.6904, 0.7306], ["Ca", 0.2323, 0.0261, 0.7331], ["O", 0.5869, 0.6689, 0.8211], ["O", 0.6152, 0.0197, 0.9028], ["O", 0.4792, 0.271, 0.6829], ["Zr", 0.4851, 0.7665, 0.8172], ["O", 0.013, 0.0094, 0.7435], ["O", 0.9839, 0.0112, 0.9599], ["O", 0.9012, 0.1818, 0.8575], ["O", 0.4582, 0.4369, 0.9041], ["O", 0.3561, 0.4195, 0.7628], ["O", 0.5377, 0.5175, 0.6389], ["Zr", 0.435, 0.2619, 0.8841], ["O", 0.8044, 0.6925, 0.7703], ["O", 0.3196, 0.7939, 0.8408], ["Ca", 0.1708, 0.6787, 0.9302], ["Ca", 0.7036, 0.1262, 0.652], ["Ca", 0.3822, 0.4321, 0.8119], ["O", 0.3161, 0.6431, 0.6346], ["O", 0.4224, 0.0797, 0.8039], ["O", 0.7018, 0.1225, 0.7455], ["Zr", 0.0022, 0.3723, 0.8829], ["O", 0.3115, 0.634, 0.96], ["O", 0.159, 0.3302, 0.9613], ["Zr", 0.7633, 0.9742, 0.8787], ["Zr", 0.86, 0.0739, 0.7514], ["Ca", 0.1587, 0.4754, 0.6599], ["O", 0.0919, 0.2842, 0.6326], ["O", 0.7051, 0.3413, 0.9606], ["O", 0.6861, 0.8374, 0.9615], ["Zr", 0.5595, 0.2612, 0.8274], ["Zr", 0.9121, 0.2506, 0.8167], ["Ca", 0.1388, 0.1575, 0.6607], ["O", 0.0058, 0.6238, 0.6812], ["O", 0.63, 0.3401, 0.8662], ["O", 0.2632, 0.3687, 0.6834], ["O", 0.821, 0.6765, 0.9607], ["O", 0.0119, 0.5502, 0.8952], ["O", 0.3178, 0.1721, 0.6335], ["O", 0.1842, 0.8537, 0.9592], ["O", 0.8755, 0.0859, 0.7935], ["Zr", 0.4613, 0.4559, 0.6794], ["Zr", 0.8508, 0.4749, 0.655], ["O", 0.5121, 0.02, 0.9597], ["O", 0.8796, 0.7898, 0.6922], ["Zr", 0.3295, 0.4738, 0.9326], ["O", 0.5745, 0.8689, 0.8565], ["O", 0.1227, 0.368, 0.8032], ["O", 0.7392, 0.4229, 0.7445], ["O", 0.4201, 0.0723, 0.8585], ["Zr", 0.1724, 0.5839, 0.8188], ["Zr", 0.3223, 0.0367, 0.9359], ["O", 0.6885, 0.314, 0.6336], ["Ca", 0.6283, 0.2259, 0.7112], ["Zr", 0.6743, 0.175, 0.9351], ["Zr", 0.5506, 0.3988, 0.7534], ["Ca", 0.7206, 0.7519, 0.6576], ["O", 0.3653, 0.6287, 0.9073], ["O", 0.5718, 0.9213, 0.7899], ["O", 0.19, 0.8502, 0.6359], ["O", 0.5147, 0.6725, 0.6843], ["O", 0.0085, 0.2779, 0.7405], ["Zr", 0.8853, 0.8052, 0.7354], ["Zr", 0.993, 0.184, 0.9376], ["Zr", 0.2364, 0.9331, 0.8255], ["O", 0.2092, 0.5834, 0.732], ["O", 0.4871, 0.5024, 0.96], ["O", 0.4871, 0.0181, 0.6319], ["Ca", 0.9467, 0.468, 0.7227], ["O", 0.6699, 0.9, 0.6353], ["O", 0.0011, 0.4476, 0.8421], ["O", 0.7385, 0.8745, 0.7369], ["O", 0.7358, 0.2611, 0.8098], ["O", 0.0681, 0.7783, 0.7392], ["O", 0.8509, 0.8942, 0.8567], ["O", 0.992, 0.4758, 0.6312], ["O", 0.1363, 0.3397, 0.9067], ["Ca", 0.5097, 0.8218, 0.9354], ["O", 0.3339, 0.874, 0.9121], ["O", 0.3282, 0.1682, 0.9635], ["O", 0.5564, 0.5129, 0.7197], ["O", 0.5215, 0.0353, 0.6843], ["O", 0.9847, 0.9481, 0.6384], ["Ca", 0.6574, 0.4861, 0.934], ["O", 0.8295, 0.1602, 0.9623], ["Zr", 0.0386, 0.8127, 0.6643], ["Ca", 0.8361, 0.5231, 0.7903], ["Ca", 0.8403, 0.8114, 0.8127], ["O", 0.8666, 0.2553, 0.9131], ["O", 0.8273, 0.3297, 0.6845], ["Ca", 0.4597, 0.8185, 0.6598], ["Zr", 0.3897, 0.0839, 0.6616], ["O", 0.9291, 0.0269, 0.9083], ["O", 0.5767, 0.3995, 0.7976], ["O", 0.6725, 0.8028, 0.9063], ["O", 0.8379, 0.6895, 0.9049], ["O", 0.117, 0.844, 0.8654], ["O", 0.3632, 0.9092, 0.7495], ["Ca", 0.5171, 0.6276, 0.8733], ["Zr", 0.1768, 0.4268, 0.7602], ["O", 0.4633, 0.1935, 0.7469], ["Zr", 0.8277, 0.8305, 0.9345], ["Zr", 0.9405, 0.6682, 0.8717], ["O", 0.2014, 0.9921, 0.6847], ["O", 0.5198, 0.2027, 0.9185], ["O", 0.8626, 0.6319, 0.8342]]}, "definitions": "The barrier for holes is the channel's valence edge less the insulator's, and that for electrons is the insulator's conduction edge less the channel's. By our own rule, the glass's valence edge passes over one filled level for every 20 anions, which in oxides usually puts it 0.2 to 0.7 eV under the highest, and with nitrogen can put it further. Its conduction edge passes over up to as many empty levels that are spread over fewer than ten atoms.", "run_times": ["r²SCAN and HSE06 on the channel's crystal (4 atoms): 11 s on 16 vCPUs (Intel Xeon).", "melt, quench and vibrations of the glass with PET-MAD, 6 runs (104 atoms): 931 to 984 s each on 4 vCPUs (Intel Xeon).", "r²SCAN relaxation of the glass in the DFT code, 6 runs (104 atoms): 106 to 472 s each on 16 vCPUs (AMD EPYC, Intel Xeon).", "levels of the glass in the DFT code, once with HSE06 and twice with dielectric-dependent PBE0, 6 runs (104 atoms): 231 to 384 s each on 16 vCPUs (AMD EPYC).", "melt and quench of the insulator on the channel with PET-MAD, 10 runs (286 atoms): 710 to 1,575 s each on 16 vCPUs (AMD EPYC, Intel Xeon).", "r²SCAN relaxation of the stack in the DFT code, 10 runs (376 atoms): 304 to 622 s each on 16 vCPUs (AMD EPYC, Intel Xeon)."]}